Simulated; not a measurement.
{"formula": "Cr5B2P", "space_group": "I4/mcm", "property": "optical response and colour of a metal", "method": {"name": "r²SCAN", "program": "dft", "known_error": "In our tests on 21 metals, its reflectance near 633 nm missed the measured one by 4 percentage points in the median, but by 19 to 28 in copper, TiN and AuAl₂, and in an earlier test by 38 in VN."}, "notes": ["The spectrum is that of independent particles, without local fields or spin–orbit coupling. The free electrons' damping isn't calculated, but taken as 0.1 eV. The transitions between bands are smeared by 0.1 eV, and their lifetimes, which would smooth peaks and dips, are left out.", "A reflectance is a flat surface's at normal incidence, and the colour is that of its mirror reflection in daylight. They and ε are means over polarisations. The film is free-standing and has that mean ε, and the sunlight is AM1.5G. The sphere is far smaller than the wavelength, and a value for a range is a mean over photon energy.", "These are the figures of the magnetic order that is given, and can change much with that order. The plasma energy and colour can be far off if the moments are false.", "The lowest plasmon is taken as the first energy at which ε₁ rises through zero with an ε₂ under 2, or under 5 if that zero is sharp. The strongest peak of energy loss can lie far higher. Over 8 eV ε₁ often grazes zero, so the plasmon can be many eV wide, and another zero could have counted. Its energy hasn't been tested against measurement.", "The remaining notes are on the crystal's structure and ground state.", "r²SCAN puts the magnetic metals Cr, Fe and Co too low in energy beside many of their compounds, so one that has been made can seem unstable, most of all where that element is among its competing phases.", "r²SCAN can give a metal moments that are too large, or that the real one lacks, and can choose the wrong order."], "caution": "The crystal's structure or ground state is in some doubt; see the notes after the results.", "values": {"unscreened_plasma_energy_of_free_electrons_eV": 2.84, "least_unscreened_plasma_energy_over_polarisations_eV": 2.7, "polarisation_of_plasmon_and_onset": "none, as they are those of the mean ε", "lowest_plasmon_eV": 23.58, "interband_onset_eV": null, "reflectance_percent": {"450 nm": 51, "550 nm": 55, "633 nm": 56, "650 nm": 57}, "permittivity_at_633_nm": {"ε1": 1.6, "ε2": 25}, "interband_ε2": {"0.5 eV": 71, "0.75 eV": 50, "1 eV": 44, "1.25 eV": 33, "1.5 eV": 31, "2 eV": 24, "3 eV": 17, "5 eV": 11}, "colour_CIELAB": {"L*": 79, "a*": 0, "b*": 3, "C*": 3}, "sunlight_absorbed_by_an_opaque_piece_percent": 42, "daylight_through_a_10_nm_film_percent": 19, "width_of_hyperbolic_range_eV": 0.0, "absorption_of_a_small_sphere_in_water_um2_per_um3": {"400 to 700 nm": 12, "700 to 1350 nm": 4.0}, "mean_interband_ε2_from_800_to_2500_nm": 44}, "structure": {"cell": {"a": 5.594, "c": 10.284}, "sites": [["Cr", "4c", 0, 0, 0], ["Cr", "16l", 0.171, 0.671, 0.138], ["B", "8h", 0.3835, 0.8835, 0], ["P", "4a", 0, 0, 0.25]], "relaxed_in": "r²SCAN", "starting_structure": "a calculated one from the Materials Project"}, "ground_state": {"method": "r²SCAN", "program": "dft", "energy_above_hull_meV_per_atom": 11, "magnetic_order": "ferrimagnetic", "kind_of_order_is_decided_in_this_method": false}, "notes_on_the_results": {"notes": ["The DFT code found the electrons' ground state again for the spectrum, with its own PAW datasets, at the structure that an earlier build had relaxed. The spectrum's ε₁ includes, at each photon energy, the part from the empty bands above those that are summed, and from the atoms' cores where their datasets allow that.", "The free electrons' plasma energy is 2.84 eV (2.9 across c and 2.7 along c). The mean ε₁ first rises through zero at 0.47 eV, but with an ε₂ of 79 that is too damped to count as a plasmon. The lowest zero that is sharp, or has little loss, is the plasmon at 23.58 eV.", "The mean ε₂ of the transitions between bands is already over 1 at 0.3 eV, the lowest energy that is looked at, so no onset is given. A clear window, in which it stays under 1 just above the plasmon, is looked for only where the plasmon lies under 5 eV.", "At 633 nm, depending on the polarisation, it reflects 55% across c and 59% along c, a contrast of 4 points.", "The absorption of a small sphere of it in water has no strong, clear peak between 0.5 and 5 eV, but rises to 47 μm² per μm³ by 5 eV. The sphere's plasmon needs ε₁ near −3.5 and a small ε₂.", "From 2.32 eV to 3.20 eV, ε₁ is negative for one polarisation and positive for another, and that is the widest of several such stretches. But to count as hyperbolic it has to be larger in size than ε₂ in both, and no such range is 0.05 eV wide. Within that stretch it comes nearest at 2.52 eV, where ε is 2.0 + 19i across c and −2.4 + 22i along c.", "The remaining notes are on the crystal's structure and ground state.", "The magnetic order is undecided, since the lowest states are too close to rank with confidence."]}, "run_times": {"this_property": ["r²SCAN single point with independent-particle optics (16 atoms, 600 k-points, 105 empty bands, k·p interpolation between the k-points, spin-polarised): 58 s on 16 vCPUs (Intel Xeon)."]}}